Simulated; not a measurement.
{"formula": "NaBeSb", "space_group": "P6_3/mmc", "property": "core-level binding energy in X-ray photoemission", "of": {"line": "Sb 3d5/2"}, "method": {"name": "HSE06 without the valence electrons' spin–orbit coupling, with a core electron taken out of one atom in a supercell of 54 atoms, and the valence electrons relaxed (ΔSCF)", "program": "our DFT code", "known_error": "In our tests without moments, this calculation in HSE06 put 15 measured lines of elements past Ti too low by 0.4 to 2.8 eV, so only differences between one element's crystals should be set against measurements."}, "notes": ["The hole leaves the supercell charged. Our DFT code adds 0.23 eV for its periodic images, with the electrons' permittivity of 6.7 to 9.4 that it gives in r²SCAN.", "Counted from the valence band's top, an energy tells as much of that top as of the atom's charge, and a spectrum that is counted from the Fermi level would lie higher.", "If the valence band's top is mainly of the p states of Sb, spin–orbit coupling would raise it, and the energy with it, by tenths of an eV.", "The energies are the calculation's own, with no measured line to set their scale. In the supercell, our DFT code's search for a lower state of the electrons was off. Satellites, vibrations and surfaces are left out.", "The remaining notes are on the crystal's structure and ground state.", "The gap in r²SCAN is typically 20 to 30% too narrow, by our tests.", "With spin–orbit coupling a gap in r²SCAN is usually too narrow, so it needn't be nearer the real one than the gap without."], "caution": "The crystal's structure or ground state is in some doubt; see the notes after the results.", "structure": {"cell": {"a": 4.153, "c": 9.283}, "sites": [["Na", "2a", 0, 0, 0], ["Be", "2c", "1/3", "2/3", 0.25], ["Sb", "2d", "1/3", "2/3", 0.75]], "relaxed_in": "r²SCAN", "starting_structure": "a measured one from the Crystallography Open Database"}, "values": {"binding_energy_from_the_valence_band_top_eV": 524.36, "counted_from": "the valence band's top"}, "ground_state": {"method": "r²SCAN", "program": "our DFT code", "energy_above_hull_meV_per_atom": 3, "magnetic_order": "none"}, "notes_on_the_results": {"notes": ["The same calculation in plain r²SCAN gives 527.17 eV. Part of that difference is the core's own, and alike in all of the element's crystals.", "The remaining notes are on the crystal's structure and ground state.", "Only estimates put some other structures of this formula higher, so one may still be lower. They rest partly on a stored DFT result in VASP's r²SCAN+D3, shifted by a fit to the scale of our DFT code's r²SCAN, and partly on a structure that a learned potential relaxed, and DFT didn't."]}, "run_times": {"this_property": ["Our DFT code, HSE06 single point (6 atoms, 108 k-points): 8 s on 16 vCPUs (AMD EPYC).", "Our DFT code, r²SCAN DFPT permittivity and Born charges with their ground state (6 atoms, 196 k-points, 605-point k-mesh for the density and further k-points of its own for the field's response): 60 s on 4 vCPUs (AMD EPYC).", "pydefect, image-charge correction: 2 s on 4 vCPUs (AMD EPYC).", "Our DFT code, HSE06 ΔSCF core-level binding energy from a ground state and a spin-polarised core-hole run (54 atoms, 12 k-points): 23 min on 32 vCPUs (Intel Xeon).", "Our DFT code, r²SCAN single point (6 atoms, 108 k-points): 6 s on 4 vCPUs (AMD EPYC).", "Our DFT code, r²SCAN ΔSCF core-level binding energy from a ground state and a spin-polarised core-hole run (54 atoms, 12 k-points): 77 s on 16 vCPUs (AMD EPYC).", "Together these used 13 vCPU-hours."]}}